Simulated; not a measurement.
{"material": "amorphous SiO₂/largely crystalline HfO₂ with an oxide layer of Sn", "family": "dipole layers between amorphous silica and largely crystalline hafnia", "design": {"dopant": "Sn", "codopant": null, "share": 50}, "added_cations_1e14_per_cm2": {"Sn": 7.26}, "method": "Learned potentials made this structure. NEP89 quenched the two films, and PET-MAD relaxed them, and then, with every mass set to 25 u, melted the middle of the stack at 5000 K, held it at 3200 K for 4.5 ps, cooled it to 1400 K in 9 ps and then to 100 K, and relaxed it. r²SCAN at 500 eV (PAW, Γ point, dipole correction) then relaxed it for up to 12 steps, towards 0.12 eV/Å. Atoms tagged 0 stayed where the potentials put them, and those tagged 2 moved as one body. The undoped stacks' and crystalline oxides' values were calculated beforehand in the DFT code, with the same PAW files. A threshold shift is the vacuum step of a blank, which is the same stack with a layer of HfO₂, less this stack's.", "check_against_measurements": "This method missed its check: for six elements, differences between mean shifts were 0.32 V off, where 0.25 was allowed and predicting no change gives 0.44. That supports a large change's direction, and not its size. The other quantities are unchecked. No measured shift was compared for Sn.", "limits": "There is no silicon channel, gate metal or fixed charge, and the layer was put at the interface by hand. The potentials have no explicit long-range electrostatics. PET-MAD's energies favour large dipoles more than r²SCAN's do, so it probably exaggerates differences between layers. The slab's free faces can set its gap. The melt's height is fixed by an assumed volume for each oxide, which the added thickness mostly repeats.", "note": "This is one small glass. Its step scatters from glass to glass by 0.6 to 1.2 V, depending on the layer, so only the mean of many is a prediction. A state's shares are as the DFT code divides it among the atoms, and another division would give other shares.", "zero_of_the_shifts": "The blank only adds HfO₂ to HfO₂, which should shift nothing, yet its vacuum step lies 0.26 ± 0.05 V from that of the stack with no layer, for an unknown cause. So the zero of these shifts is unsure by about that much, and those from the blank were mostly more negative than the measured ones. This layer's mean shift is negative from the blank and positive from the stack with no layer, so the calculation doesn't show which way it moves a threshold.", "threshold_shift_of_all_cells_V": {"mean": -0.005, "standard_error": 0.066, "cells": 121, "mean_from_the_stack_with_no_layer": 0.246}, "r2SCAN": {"vacuum_step_hafnia_less_silica_eV": -1.511, "slab_gap_eV": 3.135, "highest_filled_state_shares": {"O": 0.96, "Si": 0.03, "Hf": 0.0, "Sn": 0.01}, "lowest_empty_state_shares": {"O": 0.6, "Si": 0.01, "Hf": 0.07, "Sn": 0.31}, "threshold_shift_V": -0.06, "largest_force_left_eV_per_angstrom": 0.108, "dopants": {"Sn": {"effective_coordination_number": 4.68, "oxygen_bond_angstrom": 2.025, "share_of_its_oxygens_on_Si": 0.42, "share_of_its_oxygens_on_Hf": 0.61}}, "Si_O_Si_bridges": 39, "oxygens_on_one_Si": 17, "O_O_bonds": 0}, "structure_from_the_learned_potentials": {"cell_angstrom": [10.5, 10.5, 29.0], "elements": "O Si Si O O Si Si O O Si O O O O O O Si Si O O O O O Si O O O O O Si O O Si Si Si O O O O O Si O Si O O Si O Si O O O O O O Si Si Si O Si O Si O O O O O Si Si Si O O O O O O O Hf O O Hf Hf O Hf O Hf O O Hf O O O Hf O O Hf O Hf O O Hf O O O O Hf O O O Hf Hf O O O Hf O Hf O Hf O O O Hf O Hf O Hf O O O Hf O O Hf O O Hf O Hf O O O Hf O O Sn Sn Sn O O O O Sn O Sn Sn O O O O Sn O O Sn O O O O O", "tags": "011101101001001000001100111100000101100011010011010001100011010011011000122121121211212112122221111211222212211222212111211221121211122122112122111111111111111111111111", "positions_angstrom": [[3.617, 1.126, 7.19], [1.502, 1.14, 10.579], [6.691, 1.402, 10.598], [8.18, 1.064, 10.073], [2.63, 7.328, 5.363], [8.894, 6.99, 12.175], [2.163, 3.171, 12.719], [6.095, 4.151, 5.6], [0.236, 8.091, 15.129], [1.507, 3.139, 5.986], [9.418, 0.23, 5.817], [2.712, 7.544, 11.724], [2.141, 4.634, 5.747], [0.182, 6.115, 5.809], [6.138, 2.778, 9.932], [10.441, 2.784, 5.653], [6.279, 2.517, 5.79], [1.749, 6.162, 6.139], [7.219, 9.412, 6.668], [8.988, 1.961, 7.74], [5.725, 0.204, 10.062], [6.77, 1.559, 12.19], [2.459, 2.173, 5.089], [8.832, 9.543, 6.769], [9.51, 5.995, 13.265], [0.435, 0.252, 14.467], [1.374, 8.048, 9.566], [5.565, 7.142, 13.452], [9.32, 8.074, 6.373], [2.61, 7.685, 8.458], [4.846, 8.746, 6.13], [6.202, 2.205, 7.389], [6.778, 5.261, 6.59], [5.909, 6.923, 11.895], [9.443, 6.507, 6.745], [0.217, 1.152, 9.634], [8.525, 1.102, 14.147], [1.699, 2.822, 7.58], [9.465, 6.393, 8.376], [7.808, 2.2, 5.338], [0.948, 8.101, 16.577], [3.617, 9.197, 9.834], [3.26, 8.761, 5.906], [1.244, 5.475, 10.023], [5.09, 1.649, 5.073], [9.194, 1.832, 6.115], [2.765, 1.589, 9.659], [2.36, 8.788, 10.803], [9.324, 9.931, 8.268], [9.82, 7.086, 10.838], [3.969, 6.852, 8.772], [2.619, 8.9, 7.384], [6.53, 4.688, 8.09], [1.658, 10.139, 11.258], [7.256, 2.068, 13.672], [3.077, 2.262, 8.217], [6.088, 8.315, 7.036], [6.265, 6.781, 6.546], [0.152, 6.582, 9.586], [1.332, 2.077, 11.855], [3.602, 1.123, 5.559], [1.121, 3.954, 13.631], [8.343, 5.433, 6.246], [1.749, 6.509, 7.746], [5.699, 8.404, 11.248], [4.782, 7.436, 16.202], [5.746, 3.326, 8.467], [9.293, 0.914, 8.944], [5.292, 9.155, 9.91], [5.972, 8.356, 8.668], [3.092, 10.142, 5.056], [4.138, 3.494, 8.317], [2.907, 4.062, 16.297], [0.217, 7.846, 21.92], [0.266, 9.598, 23.875], [9.62, 6.181, 19.648], [1.632, 9.596, 22.4], [7.791, 3.598, 13.593], [2.78, 6.174, 14.088], [6.881, 2.589, 22.419], [0.175, 7.853, 19.736], [5.469, 0.844, 21.93], [6.089, 6.062, 16.726], [2.097, 7.836, 18.851], [9.472, 4.34, 23.511], [9.397, 9.568, 19.722], [8.324, 9.594, 23.941], [0.028, 4.426, 19.841], [10.263, 4.852, 15.877], [7.992, 4.339, 22.132], [3.715, 1.205, 19.01], [6.88, 6.09, 22.418], [3.067, 9.594, 23.935], [8.326, 6.093, 23.94], [1.631, 2.595, 22.398], [6.355, 2.578, 20.14], [2.627, 9.835, 18.664], [1.614, 5.904, 20.266], [3.67, 3.996, 18.978], [6.884, 9.591, 22.414], [9.308, 0.981, 17.92], [1.391, 9.765, 20.286], [5.51, 2.589, 23.891], [5.465, 4.339, 21.932], [1.63, 6.096, 22.4], [2.747, 7.846, 22.116], [7.042, 8.02, 18.13], [7.995, 7.841, 22.127], [9.471, 7.842, 23.51], [5.472, 4.459, 19.749], [6.601, 6.061, 20.369], [5.466, 7.835, 21.932], [8.325, 2.589, 23.944], [9.473, 0.843, 23.509], [5.511, 6.088, 23.891], [2.348, 0.516, 15.079], [0.215, 4.345, 21.919], [5.467, 0.656, 19.78], [8.404, 2.964, 16.351], [6.716, 9.594, 20.359], [0.268, 2.595, 23.876], [2.429, 2.597, 17.889], [8.596, 9.884, 16.039], [4.214, 4.343, 23.513], [5.51, 9.592, 23.882], [2.635, 5.851, 18.47], [1.094, 2.009, 16.15], [2.749, 0.844, 22.114], [1.333, 0.898, 18.351], [4.214, 7.842, 23.513], [6.785, 0.74, 18.223], [6.652, 4.302, 18.133], [10.48, 0.991, 19.774], [2.745, 4.348, 22.117], [0.267, 6.093, 23.877], [9.482, 9.4, 14.339], [0.22, 0.849, 21.919], [4.215, 0.842, 23.511], [5.453, 4.632, 15.596], [1.239, 2.603, 20.286], [7.998, 0.842, 22.124], [5.837, 7.844, 19.714], [3.068, 2.595, 23.927], [3.068, 6.096, 23.932], [8.302, 9.593, 17.991], [3.164, 5.755, 10.716], [9.694, 1.502, 15.87], [3.093, 2.242, 13.814], [3.071, 4.057, 11.738], [4.434, 9.293, 19.352], [8.82, 8.51, 12.747], [7.76, 2.563, 18.214], [3.606, 1.536, 16.392], [8.7, 4.911, 14.723], [4.437, 3.018, 15.229], [1.205, 4.311, 18.223], [5.056, 5.781, 11.155], [3.318, 9.522, 14.239], [7.443, 6.478, 11.708], [3.967, 7.672, 14.437], [2.007, 9.413, 16.66], [1.771, 6.657, 16.693], [1.546, 5.129, 15.183], [7.711, 6.276, 15.713], [9.205, 2.85, 19.61], [10.283, 8.293, 17.715], [4.689, 6.309, 18.712], [5.964, 1.913, 14.642]]}, "structure_after_r2SCAN": {"cell_angstrom": [10.5, 10.5, 29.0], "elements": "O Si Si O O Si Si O O Si O O O O O O Si Si O O O O O Si O O O O O Si O O Si Si Si O O O O O Si O Si O O Si O Si O O O O O O Si Si Si O Si O Si O O O O O Si Si Si O O O O O O O Hf O O Hf Hf O Hf O Hf O O Hf O O O Hf O O Hf O Hf O O Hf O O O O Hf O O O Hf Hf O O O Hf O Hf O Hf O O O Hf O Hf O Hf O O O Hf O O Hf O O Hf O Hf O O O Hf O O Sn Sn Sn O O O O Sn O Sn Sn O O O O Sn O O Sn O O O O O", "tags": "011101101001001000001100111100000101100011010011010001100011010011011000122121121211212112122221111211222212211222212111211221121211122122112122111111111111111111111111", "positions_angstrom": [[3.617, 1.126, 7.19], [1.482, 1.169, 10.56], [6.668, 1.402, 10.577], [8.17, 1.064, 10.082], [2.63, 7.328, 5.363], [8.822, 7.079, 12.151], [2.052, 3.223, 12.695], [6.095, 4.151, 5.6], [0.016, 8.256, 15.052], [1.507, 3.139, 5.986], [9.418, 0.23, 5.817], [2.706, 7.596, 11.71], [2.141, 4.634, 5.747], [0.182, 6.115, 5.809], [6.139, 2.789, 9.928], [10.441, 2.784, 5.653], [6.279, 2.517, 5.79], [1.749, 6.162, 6.139], [7.219, 9.412, 6.668], [8.988, 1.961, 7.74], [5.708, 0.213, 10.024], [6.687, 1.558, 12.172], [2.459, 2.173, 5.089], [8.832, 9.543, 6.769], [9.45, 6.09, 13.243], [0.297, 0.377, 14.445], [1.355, 8.07, 9.552], [5.428, 7.197, 13.44], [9.32, 8.074, 6.373], [2.61, 7.685, 8.458], [4.846, 8.746, 6.13], [6.202, 2.205, 7.389], [6.778, 5.261, 6.59], [5.834, 6.957, 11.9], [9.443, 6.507, 6.745], [0.211, 1.162, 9.606], [8.4, 1.216, 14.121], [1.699, 2.822, 7.58], [9.465, 6.393, 8.376], [7.808, 2.2, 5.338], [0.743, 8.223, 16.484], [3.594, 9.211, 9.792], [3.26, 8.761, 5.906], [1.193, 5.525, 10.058], [5.09, 1.649, 5.073], [9.194, 1.832, 6.115], [2.766, 1.608, 9.667], [2.342, 8.827, 10.777], [9.324, 9.931, 8.268], [9.752, 7.163, 10.82], [3.969, 6.852, 8.772], [2.619, 8.9, 7.384], [6.53, 4.688, 8.09], [1.649, 10.176, 11.242], [7.12, 2.157, 13.63], [3.077, 2.262, 8.217], [6.088, 8.315, 7.036], [6.265, 6.781, 6.546], [0.11, 6.628, 9.598], [1.26, 2.12, 11.816], [3.602, 1.123, 5.559], [0.983, 3.99, 13.59], [8.343, 5.433, 6.246], [1.749, 6.509, 7.746], [5.648, 8.433, 11.239], [4.564, 7.475, 16.125], [5.746, 3.326, 8.467], [9.28, 0.912, 8.943], [5.27, 9.167, 9.887], [5.972, 8.356, 8.668], [3.092, 10.142, 5.056], [4.138, 3.494, 8.317], [2.769, 4.186, 16.253], [0.036, 7.949, 21.841], [0.085, 9.7, 23.796], [9.446, 6.28, 19.56], [1.451, 9.699, 22.321], [7.657, 3.684, 13.513], [2.564, 6.277, 14.02], [6.7, 2.692, 22.34], [0.012, 7.934, 19.664], [5.289, 0.947, 21.851], [5.919, 6.143, 16.647], [1.929, 7.93, 18.774], [9.292, 4.443, 23.432], [9.222, 9.653, 19.671], [8.144, 9.696, 23.861], [-0.137, 4.534, 19.758], [10.083, 4.876, 15.802], [7.811, 4.442, 22.053], [3.544, 1.298, 18.964], [6.7, 6.193, 22.339], [2.887, 9.697, 23.856], [8.146, 6.196, 23.861], [1.451, 2.698, 22.318], [6.2, 2.68, 20.058], [2.456, 9.927, 18.595], [1.439, 6.016, 20.185], [3.491, 4.109, 18.933], [6.703, 9.694, 22.335], [9.15, 1.065, 17.868], [1.226, 9.856, 20.213], [5.33, 2.692, 23.812], [5.284, 4.442, 21.853], [1.45, 6.199, 22.321], [2.566, 7.949, 22.037], [6.875, 8.115, 18.046], [7.814, 7.944, 22.048], [9.29, 7.945, 23.431], [5.294, 4.569, 19.677], [6.423, 6.165, 20.289], [5.286, 7.938, 21.853], [8.145, 2.692, 23.865], [9.292, 0.945, 23.43], [5.331, 6.19, 23.812], [2.207, 0.602, 15.046], [0.034, 4.447, 21.84], [5.298, 0.742, 19.705], [8.218, 3.031, 16.312], [6.543, 9.685, 20.28], [0.087, 2.698, 23.797], [2.272, 2.698, 17.864], [8.397, 9.978, 15.987], [4.033, 4.446, 23.434], [5.329, 9.694, 23.802], [2.462, 5.96, 18.36], [0.954, 2.134, 16.115], [2.568, 0.946, 22.035], [1.168, 0.984, 18.286], [4.033, 7.945, 23.434], [6.622, 0.827, 18.161], [6.466, 4.386, 18.057], [10.318, 1.082, 19.704], [2.564, 4.451, 22.037], [0.086, 6.196, 23.798], [9.276, 9.584, 14.261], [0.039, 0.952, 21.839], [4.034, 0.945, 23.432], [5.321, 4.705, 15.504], [1.076, 2.706, 20.199], [7.817, 0.944, 22.045], [5.67, 7.944, 19.626], [2.888, 2.697, 23.848], [2.887, 6.199, 23.853], [8.152, 9.678, 17.927], [3.122, 5.79, 10.708], [9.561, 1.625, 15.849], [2.975, 2.31, 13.788], [2.988, 4.117, 11.752], [4.274, 9.396, 19.258], [8.702, 8.608, 12.685], [7.576, 2.655, 18.166], [3.464, 1.643, 16.371], [8.537, 5.019, 14.638], [4.291, 3.1, 15.193], [1.044, 4.42, 18.145], [5.003, 5.799, 11.163], [3.166, 9.61, 14.183], [7.371, 6.516, 11.746], [3.789, 7.747, 14.346], [1.825, 9.512, 16.592], [1.533, 6.764, 16.612], [1.37, 5.201, 15.125], [7.549, 6.364, 15.646], [9.041, 2.955, 19.535], [10.106, 8.417, 17.652], [4.527, 6.398, 18.621], [5.821, 2.009, 14.589]]}, "run_times": ["melt and quench of 2 cells with the learned potential PET-MAD, 64 runs (168 atoms): 2,210 to 6,397 s each on 4 vCPUs (AMD EPYC, Intel Xeon).", "r²SCAN relaxation, 126 runs (168 atoms): 108 to 1,826 s each on 16 vCPUs (AMD EPYC, Intel Xeon).", "HSE06 single point, 4 runs (168 atoms): 455 to 894 s each on 16 vCPUs (AMD EPYC, Intel Xeon)."]}